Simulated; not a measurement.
{"formula": "Cd(HF)(AsF6)2", "space_group": "P2_1/c", "property": "point defect", "of": {"defect": "Mo on As's site", "site": ["As", "4e", 0.4919, 0.6667, 0.6766]}, "method": {"name": "r²SCAN supercell at one k-point, searched from several starting structures in PBEsol, corrected for its size, and set against HSE06's band edges", "program": "VASP 6.6.1, with our DFT code for the band edges and the permittivity, and pydefect 0.10.1 for the correction"}, "notes": ["Each charge's spin was chosen at a k-point that splits degenerate levels, and in PBEsol unless another came close there, so a higher one may be the true one. Only the nearest neighbours are listed, so longer bonds may be left out.", "The remaining notes are on the crystal's structure and ground state.", "The gap of a halide in r²SCAN is typically 25 to 35% too narrow, by our tests."], "caution": "Some of these results are doubtful; see the notes after them.", "values": {"stable_charges": null, "transition_levels": null, "formation_energy_with_fermi_level_at_valence_band_top_eV": null, "formation_energy_with_fermi_level_in_mid_gap_eV": null}, "structure": {"cell": {"a": 9.411, "b": 9.345, "c": 10.562, "beta": 104.02}, "sites": [["Cd", "4e", 0.2571, 0.1718, 0.0111], ["As", "4e", 0.0036, 0.6252, 0.2986], ["As", "4e", 0.4919, 0.6667, 0.6766], ["H", "4e", 0.1876, 0.036, 0.5941], ["F", "4e", 0.0476, 0.2249, 0.0756], ["F", "4e", 0.0487, 0.5252, 0.176], ["F", "4e", 0.1054, 0.2588, 0.8166], ["F", "4e", 0.1063, 0.5118, 0.4203], ["F", "4e", 0.1485, 0.0214, 0.2054], ["F", "4e", 0.1502, 0.7341, 0.3126], ["F", "4e", 0.2402, 0.0773, 0.5381], ["F", "4e", 0.3452, 0.723, 0.1569], ["F", "4e", 0.3497, 0.0654, 0.8178], ["F", "4e", 0.3896, 0.5407, 0.5676], ["F", "4e", 0.3954, 0.2069, 0.2201], ["F", "4e", 0.4582, 0.5799, 0.807], ["F", "4e", 0.4621, 0.253, 0.9587]], "relaxed_in": "r²SCAN", "starting_structure": "a measured one from the Crystallography Open Database"}, "ground_state": {"method": "r²SCAN", "program": "our DFT code", "energy_above_hull_meV_per_atom": 0, "magnetic_order": "none"}, "notes_on_the_results": {"notes": ["Charges from +1 to −1 were calculated, in a supercell of 68 atoms whose images lie 9.3 Å apart. There, at one mean-value k-point, away from Γ, VASP relaxed 13 defect structures with PBEsol, and then, with r²SCAN, the best at each charge that the defect held. A relaxation stops, often at its first step in the second functional, once it is predicted to gain under 4 meV more in the first or 8 meV in the second, and that gain is counted. One that runs out of steps may have up to 50 meV left. The size correction (after Kumagai and Oba) uses a static permittivity taken as 4.4 to 8.2 by axis. In our DFT code's perturbation theory with r²SCAN a polar vibration is too near zero in frequency to fix the permittivity, and that vibration is taken as real and very soft. Of two sites it is on the one that is lowest at a charge of +1, by 0.21 eV in PBEsol. Its other charges were started only there, and on another site its levels may differ.", "The band edges are HSE06's, by our DFT code, 7.0 eV apart. Aligned by the mean electrostatic potential, HSE06's valence-band top lies 1.16 eV below r²SCAN's, and its conduction-band bottom 0.47 eV above r²SCAN's, whose gap is 5.35 eV with the supercell's settings. Unless it is said below, a deep level stays put while those edges move, so its depth changes by that edge's shift.", "The defect's levels aren't settled, since at a charge of −1 a run didn't finish or didn't settle.", "The study goes on without counting those runs of the defect, so none of the numbers below is settled. As the Fermi level rises through the gap, the defect's charge goes from +1 to 0, then −1. (+1/0) lies 4.05 eV above the valence-band top and 2.94 eV below the conduction-band bottom. (0/−1) lies 6.06 eV above the valence-band top and 0.93 eV below the conduction-band bottom. A missing state could only deepen the donor level.", "At a charge of +1, it has 6 F at 1.79 to 1.89 Å, where As had 6 F at 1.69 to 1.78 Å. At a charge of 0, with one unpaired electron and 89% of the atoms' spin on one Mo, it has 6 F at 1.82 to 1.95 Å, where As had 6 F at 1.69 to 1.78 Å. At a charge of −1, with two unpaired electrons and 91% of the atoms' spin on one Mo, it has 6 F at 1.87 to 2.03 Å, where As had 6 F at 1.69 to 1.78 Å.", "Formation energy, not settled: −0.19 eV with the Fermi level in mid-gap (−3.69 eV at the valence-band top and −0.56 eV at the conduction-band bottom), under the conditions of growth that favour the defect most, with chemical potentials, counted from the elements at 0 K, of −4.88 eV for Mo and −2.16 eV for As, in equilibrium with solid CdF₂ from the Materials Project, solid MoF₆ from the Materials Project, solid Cd(AsF₃)(AsF₆)₂ (structure by analogy) and solid Cd(HF₂)₂ from OQMD. Where the energy is below zero, the defect would form until it had moved the Fermi level.", "At a charge of 0 the defect can capture a hole from the valence-band top, which frees 4.05 eV. Its luminescence isn't settled, since its levels aren't, so these numbers are only for information. The atoms then move, by 10.7 amu^½ Å in mass-weighted distance, and give 1.60 eV to phonons, so the emission peaks at 2.45 eV. Of that relaxation, 0.67 eV is the correction for the cell's size, mostly for the ions' polarisation beyond it. The motion and its forces are only those within the cell. By the forces that set off that motion, the phonons' mean energy is 59 meV, and so the Huang–Rhys factor is 27. That makes the band 0.72 eV wide at half its height in the cold, and 0.80 eV at 300 K. The two states' parabolas cross 0.93 eV up, which is the classical barrier to capture without light. Any error in HSE06's gap passes into these energies.", "At a charge of −1 at least one starting structure didn't settle, or rearranged the whole cell, and is left out. Where Mo has a partly filled d or f shell, its levels are less sure, since r²SCAN misplaces such a shell."], "on_the_method": {"known_error": "Twenty donors' levels were 0.15 eV from measured ones on average, but the seven deeper than 0.1 eV were 0.4 off and the worst 1.4; formation energies were 0.5 eV off for Schottky and Frenkel pairs, nearly all in halides, and a like calculation of neutral oxygen vacancies was 0.8 eV off."}}, "run_times": {"this_property": ["Our DFT code, r²SCAN single point (68 atoms, 12 k-points): 10 s on 16 vCPUs (AMD EPYC).", "Our DFT code, HSE06 single point with band energies (68 atoms, 6 k-points, bands at 1 k-point): 4.4 min on 32 vCPUs (Intel Xeon).", "Our DFT code, r²SCAN single point with band energies (68 atoms, 3×3×3 k-mesh, bands at 4 k-points): 13 s on 16 vCPUs (AMD EPYC).", "Our DFT code, r²SCAN DFPT Γ-point phonons, permittivity and Born charges with their ground state (68 atoms, 12 k-points, further k-points of its own for the field's response): 5.4 min on 16 vCPUs (AMD EPYC).", "pydefect, finite-size charge corrections, 13 runs: 3 to 5 s each on 4 vCPUs (AMD EPYC), summing to 50 s.", "Its runs, timed or not, include those on the perfect crystal, and any on an element, but not those behind its hull of competing phases."]}}